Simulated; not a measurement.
{"material": "amorphous Ti₅₁Ta₂₄Te₂₅ oxide", "nominal_atomic_percent": {"O": 67.95, "Ta": 7.69, "Te": 8.01, "Ti": 16.35}, "how_its_cells_were_made": "The learned potential PET-MAD-S 1.6 cooled 6 melts of about 102 atoms (starting temperature 3000 to 4100 K) at 66 to 90 K/ps, with its pressure corrected to DFT's, to 45% of their starting temperature, and then to 300 K in a few ps. VASP, in r²SCAN+rVV10 without spin, then relaxed each glass's atoms and volume at 0 K. Springs kept the hot anions from pairing. So fast a quench leaves more disorder than a real glass has, and the composition may really crystallise or unmix.", "cell": "Number 1 of 6. One cell's values scatter about the glass's.", "atoms_in_the_cell": {"O": 68, "Ta": 8, "Te": 8, "Ti": 16}, "structure": {"method": "A learned potential's quench, last relaxed in r²SCAN+rVV10 by our DFT code.", "cubic_cell_side_angstrom": 10.996, "positions_angstrom": {"O": [[6.84, 3.77, 4.97], [4.56, 0.05, 7.92], [8.5, 1.41, 4.47], [7.27, 7.85, 1.55], [9.02, 3.73, 6.69], [1.03, 8.14, 10.72], [2.93, 5.14, 1.71], [0.75, 8.79, 3.55], [5.37, 6.19, 1.88], [6.71, 1.88, 7.04], [6.3, 7.41, 7.87], [7.11, 9.06, 4.24], [10.16, 2.46, 9.05], [5.58, 2.0, 1.61], [4.75, 8.57, 0.4], [2.89, 8.14, 1.98], [3.1, 4.26, 5.86], [3.25, 0.75, 1.99], [6.3, 6.73, 10.41], [3.14, 6.52, 4.08], [7.05, 10.08, 6.85], [10.4, 10.11, 9.79], [5.21, 0.83, 4.38], [0.35, 10.46, 6.48], [0.84, 5.39, 10.77], [10.01, 0.54, 1.19], [7.59, 10.31, 0.72], [3.48, 9.76, 3.75], [2.52, 2.57, 3.66], [9.51, 1.3, 6.66], [2.21, 8.56, 5.85], [5.42, 10.04, 2.35], [5.09, 8.65, 5.57], [3.53, 2.67, 10.9], [3.97, 8.14, 8.75], [4.64, 3.75, 3.42], [9.05, 10.24, 3.05], [10.34, 6.81, 9.23], [9.21, 7.3, 3.82], [9.99, 8.56, 1.48], [9.76, 4.21, 3.79], [0.17, 4.64, 7.64], [1.38, 2.93, 1.04], [5.94, 1.54, 9.71], [0.42, 6.51, 5.37], [8.96, 6.1, 0.43], [0.07, 0.44, 3.95], [4.35, 5.62, 7.56], [3.25, 10.58, 10.76], [6.76, 4.1, 0.37], [1.15, 4.6, 3.72], [2.36, 4.29, 9.07], [1.72, 6.9, 7.86], [2.09, 10.07, 8.5], [0.91, 0.97, 10.29], [8.33, 0.4, 8.96], [8.34, 1.88, 0.11], [5.13, 4.13, 9.4], [8.77, 7.9, 7.11], [0.15, 6.33, 2.09], [7.54, 5.33, 2.85], [0.44, 2.7, 5.43], [1.38, 1.76, 7.65], [8.21, 8.36, 9.84], [1.3, 10.38, 1.22], [3.61, 6.09, 10.44], [6.01, 9.88, 9.54], [7.25, 6.51, 5.43]], "Ta": [[9.76, 0.94, 10.1], [10.49, 5.9, 3.77], [4.4, 1.87, 3.04], [6.81, 8.26, 6.26], [7.16, 5.79, 0.96], [3.04, 4.64, 4.1], [6.58, 0.39, 8.2], [10.66, 2.85, 7.24]], "Te": [[0.44, 2.75, 3.58], [8.14, 0.83, 1.71], [9.66, 0.0, 5.22], [2.04, 0.17, 6.91], [0.66, 7.91, 6.67], [3.87, 3.84, 7.94], [8.46, 6.89, 8.67], [6.28, 5.4, 4.25]], "Ti": [[0.9, 5.65, 8.9], [8.34, 8.53, 2.85], [2.21, 1.4, 0.48], [10.66, 7.03, 0.46], [10.93, 9.97, 2.36], [5.35, 9.95, 4.17], [4.15, 9.86, 9.25], [3.75, 9.77, 1.57], [6.76, 8.82, 10.92], [5.5, 2.83, 10.77], [1.11, 9.89, 10.26], [7.92, 2.58, 5.85], [4.87, 6.63, 9.05], [2.33, 4.33, 0.23], [2.44, 8.28, 3.97], [3.9, 6.78, 1.11]]}}, "density": {"method": "The volume that VASP's r²SCAN+rVV10 gave after the learned potential's quench.", "known_error": "It was 4% from the measured density (root mean square) in 45 oxide glasses and dense films.", "g_per_cm3": 5.4}, "thermal_conductivity": {"method": "Calculated by the harmonic theory of Allen and Feldman, in r²SCAN+rVV10 without spin, by our plane-wave PAW DFT code. That relaxed the cell's atoms again at its volume, to 0.003 eV/Å, and found its force constants by perturbation theory, at 500 eV and Γ. They were interpolated to 4×4×4 wavevectors, with the long-ranged forces of the Born charges. A mode's diffusivity sums its couplings to the others by the heat flux, and we gave that sum's delta function a Gaussian's standard deviation of 1.1 meV, which is four spacings of the lower half of the modes. The modes have Bose–Einstein statistics, and the structure is frozen at every temperature. Anharmonicity, the long free paths of sound waves, any electrons' heat and a film's interfaces are left out.", "known_error": "It usually reads low, and it failed its check on films. For about 55 bulk oxide glasses at room temperature, it gave a median 0.8 of the measured value, and 0.65 to 1.1 for eight in ten. About a quarter of those were measured as diffusivities, which we multiplied by our own heat capacities. For 19 oxide and nitride films the median was 0.8 too, but that range was 0.5 to 1.6, and it predicted the changes between one laboratory's films no better than assuming none. In–Zn and In–Ga–Zn oxides read 0.45 to 0.75, and no oxide of Hf or Zr could be checked. Other temperatures are nearly unchecked, and the cold values can be much lower still, as Si₃N₄'s was at 100 K.", "cautions": ["Some of these results are doubtful; see the notes after them."], "at_300_k_w_per_m_k": 0.754, "along_x_y_and_z_at_300_k_w_per_m_k": [0.751, 0.778, 0.732], "by_temperature_w_per_m_k": {"100 K": 0.377, "150 K": 0.524, "200 K": 0.627, "250 K": 0.701, "300 K": 0.754, "400 K": 0.821, "500 K": 0.86, "600 K": 0.883}, "notes_on_the_results": {"cautions": ["In this cell, some interpolated modes away from Γ are imaginary, and are left out."]}}, "dielectric_response": {"method": "Perturbation theory in r²SCAN+rVV10 by our DFT code, on a shifted 2×2×2 mesh, with the ions' part from the harmonic modes at Γ. One soft mode can dominate that part in a cell.", "known_error": "These weren't themselves checked against measurements. In 356 oxide cells both constants were a median 2% above those of a method in VASP, whose static constant erred by about 25% against measured oxides. That one was 1.6 to 1.8 times too high for five of nine films with much La or Zr, and only 0.4 to 0.6 of the four highest measured constants, those of Nb₂O₅, SrTa₂O₆, LaLuO₃ and a bismuth borate.", "electronic_dielectric_constant": 4.84, "static_dielectric_constant": 30.3, "mean_born_charges_e": {"O": -2.49, "Ta": 6.52, "Te": 4.46, "Ti": 5.1}}, "run_times": ["r²SCAN+rVV10 relaxation, perturbation theory with a field and Allen–Feldman sums in our DFT code (100 atoms): 641 s on 16 vCPUs (AMD EPYC)."]}